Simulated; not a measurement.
{"formula": "SrPd3Si2", "space_group": "P6/mmm", "property": "plasma frequency and Fermi velocity", "method": {"name": "r²SCAN", "program": "The DFT code and BoltzTraP2 26.3.1", "known_error": "In our tests on 28 metals, its plasma frequencies missed the measured ones by 13% in the median and were mostly too high, most of all in the magnets Fe and FeSn, at 1.7 and 2.6 times the measured."}, "notes": ["BoltzTraP2 interpolated the bands from 190 irreducible k-points. The sums over the Fermi surface are at 300 K, without spin–orbit coupling. The plasma frequency is Drude's, unscreened. All electrons are taken to have one mean free path λ, which isn't calculated. Correlations that make electrons heavier are left out."], "caution": "The crystal's structure or ground state is in some doubt; see the notes after the results.", "values": {"plasma_frequency_eV": 4.99, "rms_fermi_velocity_1e5_m_per_s": 5.77, "resistivity_times_mean_free_path_1e-16_ohm_m2": 13.0, "lowest_plasma_frequency_eV": 3.88, "highest_plasma_frequency_eV": 6.67, "resistivity_times_mean_free_path_along_best_axis_1e-16_ohm_m2": 8.18, "resistivity_times_mean_free_path_along_worst_axis_1e-16_ohm_m2": 18.5}, "structure": {"cell": {"a": 5.752, "c": 3.724}, "sites": [["Sr", "1a", 0, 0, 0], ["Pd", "3g", 0.5, 0, 0.5], ["Si", "2c", "1/3", "2/3", 0]], "relaxed_in": "r²SCAN", "starting_structure": "a calculated one from the Alexandria database"}, "ground_state": {"method": "r²SCAN", "program": "dft", "energy_above_hull_meV_per_atom": 55, "magnetic_order": "none"}, "notes_on_the_results": {"notes": ["The plasma frequency is 3.88 eV in the ab plane and 6.67 along c, with a root mean square of 4.99. On their own k-mesh, these sums have 0.51 states per eV and atom at the Fermi level.", "The resistivity times λ is 18.5 × 10⁻¹⁶ Ω m² in the ab plane and 8.18 along c, with a harmonic mean of 13.0.", "The remaining notes are on the crystal's structure and ground state.", "The crystal lies 55 meV per atom above another structure of this formula, one built by analogy with a form of NaPd₃Si₂, in space group Imm2."]}, "run_times": {"this_property": ["r²SCAN single point with band energies, 3 runs (6 atoms, 539 k-points): from 12 s (bands at 70 k-points) to 21 s (bands at 320 k-points) on 4 vCPUs (Intel Xeon), summing to 47 s.", "BoltzTraP2, band interpolation and Boltzmann transport, 2 runs (6 atoms, 4 bands): 8 s (190 irreducible k-points) and 9 s (70 irreducible k-points) on 4 vCPUs (AMD EPYC).", "Together these used 4.3 vCPU-minutes."]}}